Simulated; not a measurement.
{"formula": "Cu2ZnSiS4", "space_group": "Pc", "property": "core-level shift in X-ray photoemission", "of": {"line": "Cu 2p", "reference": "copper, in space group 225"}, "method": {"name": "r²SCAN without spin–orbit coupling, with a core electron taken out of one atom in a supercell of 32 atoms, and the valence electrons relaxed (ΔSCF). Our own script subtracts the reference crystal's result", "program": "VASP 6.6.1, with our DFT code and pydefect 0.10.1 for a charged supercell's images", "known_error": "In our tests on 31 lines of mostly covalent crystals with a gap and no oxygen or halogen, it missed the measured shifts by 0.3 eV on average, usually too high, and by about 0.9 in diamond, AlN and ZnS, while in ionic oxides most shifts were about 1 eV too high."}, "notes": ["The hole leaves the supercell charged. The screening part includes a correction of +0.37 eV for its periodic images, with the electrons' permittivity of 6.6 to 6.9 that our DFT code gives in r²SCAN.", "Counted from the valence band's top, as the known error's measurements of such crystals are too, a shift tells as much of that top as of the atom's charge. Counted from the Fermi level, as most spectra are, the line would lie higher by up to that top's real distance from the conduction band. The top is r²SCAN's, whose error differs between kinds of state, so a small shift between two crystals with unlike tops may be the functional's.", "The sites of Cu are numbered as the structure lists them, and a value without a site is the mean over its atoms.", "A positive shift is a higher binding energy than the reference's. The initial-state part is from the level's depth in the ground state, and the screening part is positive where the hole is screened less well than in the reference. Satellites, vibrations and surfaces are left out.", "The level's depth is from the crystal's own cell, and the screening part from two runs of the supercell with the same settings, with the hole and without. There the hole's atom is a species of its own, and the others may have softer PAW files.", "The reference was calculated at its measured structure.", "The remaining notes are on the crystal's structure and ground state.", "r²SCAN puts Cu's and Ag's filled d levels too high, so such a compound's gap is typically 0.6 to 1.1 eV too narrow, and can close."], "structure": {"cell": {"a": 6.112, "b": 6.368, "c": 9.575, "beta": 129.64}, "sites": [["Cu", "2a", 0, 0.1542, 0], ["Cu", "2a", 0.2458, 0.329, 0.7508], ["Zn", "2a", 0.747, 0.3254, 0.2467], ["Si", "2a", 0.5033, 0.1732, 0.499], ["S", "2a", 0.1566, 0.175, 0.5034], ["S", "2a", 0.3762, 0.3297, 0.2586], ["S", "2a", 0.6209, 0.1424, 0.9947], ["S", "2a", 0.8625, 0.3263, 0.7397]], "relaxed_in": "r²SCAN", "starting_structure": "a calculated one from the Materials Project"}, "values": {"binding_energy_from_the_valence_band_top_eV": 932.26, "binding_energy_shift_eV": -0.44, "initial_state_part_eV": -1.58, "screening_part_eV": 1.15, "binding_energy_from_the_valence_band_top_by_site_eV": {"Cu1": 932.26, "Cu2": 932.27}, "binding_energy_shift_by_site_eV": {"Cu1": -0.44, "Cu2": -0.43}, "initial_state_part_by_site_eV": {"Cu1": -1.61, "Cu2": -1.56}, "screening_part_by_site_eV": {"Cu1": 1.16, "Cu2": 1.13}, "counted_from": "the valence band's top", "reference_counted_from": "the Fermi level"}, "ground_state": {"method": "r²SCAN", "program": "our DFT code", "energy_above_hull_meV_per_atom": 0, "magnetic_order": "none"}, "run_times": {"this_property": ["Our DFT code, r²SCAN DFPT permittivity and Born charges with their ground state (16 atoms, 72 k-points, further k-points of its own for the field's response): 43 s on 16 vCPUs (AMD EPYC).", "pydefect, image-charge correction: 1 s on 4 vCPUs (AMD EPYC).", "Its runs, timed or not, include those on its reference."]}}